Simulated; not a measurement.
{"film": "amorphous Ga–Zn oxide (Ga:Zn = 1:1)", "defect": "one H in an oxygen vacancy", "method": "Plane-wave PAW DFT in VASP 6.6.1, with the potentials In_d, Ga_d_GW, Zn, O and H, at 450 eV, in a periodic amorphous cell of about 72 metal atoms, made self-consistent at the one k-point (¼, ¼, ¼). Each run begins with a rough one in PBEsol, which in a charged cell gives a BRMIX warning, as it starts from neutral atoms. Every run is a single point at a structure that r²SCAN relaxed in our DFT code, in a cell that a learned potential had quenched. A defect's structure is a minimum from a search about one site. It needn't be the lowest there, nor its charge the stable one. The cell has one defect for about 100 O, and a uniform background cancels any charge. Its O are matched to the perfect film's by the least movement, which also names any vacant site, and a distance from the defect is from the nearest of that site and its H. r²SCAN and LAK are meta-GGAs, and HSE06 is a screened hybrid. A shift is a core electron's binding energy, as XPS sees it, less its element's mean in the perfect cell. An initial-state shift has no hole, and is that of the depth of r²SCAN's 1s level, for the metals too. A shift with the hole comes from the cost in total energy of taking an electron from one atom's O 1s, In 3d, Ga 2p or Zn 2p shell and out of the cell, while the valence electrons relax, without spin, and the atoms and the other core electrons are held. That cost less the 1s level's depth is set against its mean over eight O, or two atoms of that metal, drawn at random from the perfect cell, and the difference is added to the initial-state shift. A defect's cell is aligned with the perfect one on the levels of the half of the atoms that lie furthest from the defect. The atoms described are any hydroxyl's O, the nearest metal to any H on metal and, where electrons are trapped, the nearby metal or pair of metals whose spheres gain most s electrons in r²SCAN. Beside an H, those must also match the metals that hold the electrons in our DFT code. If that leaves no O or no metal, the most changed one is added, which is that within 4 Å whose 1s level the defect moves most, up or down. In, Ga and Zn count as bonded to O within 2.65, 2.35 and 2.5 Å, and to H within 2.45, 2.2 and 2.25, and H to O within 1.3.", "film's_making": "The film is modelled by 8 cubic, periodic and stoichiometric cells of 162 atoms, with no surface and no hydrogen of their own. A learned potential cooled each from a melt, at 10 K/ps from 1,900 to 700 K, at no pressure. r²SCAN relaxed the cells to zero pressure, though a cube keeps a shear stress of about 1 GPa, and aged them: it put a vacancy (neutral, and +2) or a proton at each O, or a hydride beside each metal atom, relaxed, undid that and relaxed again, and kept any form that was over 0.04 eV lower with no O–O or metal–metal bond. A wider search can still find lower ones. A sputtered or ALD film isn't made so, and its structure may differ.", "known_errors": "An initial-state shift can have the wrong sign beside a defect: in our first 450 or so defects, r²SCAN's hole added 0.4 to 1.0 eV at a hydroxyl, and took 0.3 to 1.0 eV from a metal with trapped electrons, 0.2 ± 0.1 from a hydride's metal and 0.1 ± 0.2 from an O beside a vacancy. Beside a charged defect that was alone, with no free carriers, the shifts would be roughly 0.2 eV higher for each positive charge and lower for each negative one, which can be 100% of them, and that isn't added. The few drawn atoms leave the zero of the shifts with a hole unsure by about 0.04 eV, or 8% of a shift of 0.5 eV. In five defects' cells, a cutoff of 600 eV or four k-points moved r²SCAN's shifts by at most 0.01 eV, or 2% of their mean size. Between gases, such shifts were within about 5% of those of PySCF with all electrons, though each metal had only two or three gases. No larger cell was tried, and no second code has repeated a film.", "lab_check": "Against hydroxyls' measured O 1s shifts in eight crystalline hydroxides and oxyhydroxides, r²SCAN's were 14% (0.16 eV) off on average, mostly too small, which passes our bar of 25%. LAK's and HSE06's were 12% off. In amorphous InGaZnO₄, ZnGa₂O₄ and ZnAl₂O₄, seven separations of O 1s from a metal's line, less the same in that metal's own oxide, were 92% (0.23 eV) off in r²SCAN, which misses that bar, though the sources themselves scatter by 0.1 to 0.3 eV. The shifts of metal–metal bonds in GaSe and InSe had the right sign and were 33% too small, but are too few for a test. No shift at a vacancy or a hydride was checked.", "series": "XPS shifts: single H atoms in oxygen vacancies in amorphous Ga–Zn oxide (Ga:Zn = 1:1)", "cell": {"name": "cell 7, site 82", "atoms_with_no_defect": "Ga36 Zn36 O90", "side_Å": 12.69, "film's_density_g/cm³": 5.17}, "charge": "−1", "hydrogen_is": "H on metal", "metals_about_the_vacant_site_in_the_perfect_film": "GaZn2", "atoms_within_4_Å_of_the_defect_or_described_below,_by_their_numbers_in_this_cell,_xyz_in_Å": "the vacant site: -2.25 0.21 -0.99; H 161: 0.00 0.00 0.00; Ga 2: -3.08 0.09 0.36; Zn 52: -0.62 1.49 -0.26; Zn 47: -3.52 0.67 -2.07; Zn 62: 1.53 -0.62 0.61; O 150: -2.32 1.80 1.04; O 88: 0.60 -0.58 2.47; O 83: 0.32 0.80 -2.46; O 91: 0.47 -2.48 -0.92; Ga 33: -1.08 0.49 -3.58; O 146: 0.60 2.72 0.68; O 104: -2.59 1.49 -3.56; O 121: -1.39 -1.36 -3.29; O 131: -4.69 -0.95 0.38; O 147: -1.48 3.19 -0.99; Ga 29: -1.02 -1.43 2.60; O 72: 2.75 -0.89 -1.23; O 117: -2.51 -0.54 2.07; O 133: 2.97 0.83 0.83; O 97: -2.59 -2.97 -1.22; Ga 15: -0.97 -2.65 -2.06; Ga 31: -3.07 3.25 0.10; Zn 57: -4.98 -1.69 -1.34; O 76: -4.64 -0.83 -3.14; Zn 46: 1.86 -0.42 -2.92; Ga 0: 2.40 2.53 0.47; O 78: -0.79 -2.99 1.72; O 151: 2.34 -2.57 0.81; O 74: -5.24 1.66 -2.40; O 144: -4.88 2.39 0.54; Ga 34: 0.76 -3.59 0.80; Ga 10: 0.74 0.66 3.80; Ga 19: 2.37 -2.79 -1.41", "about_this_form": ["Its H is bonded as at charge +1, and metals nearby trap the two further electrons. Except in Ga-rich films with no In, such forms nearly always lie over their site's form at +1 in HSE06, even with the Fermi level at the conduction edge."], "atoms": [{"line": "O 1s of atom 88", "is": "the most changed O within 4 Å", "neighbours_(and_how_many_O_each_metal_has)": "Ga at 1.82 Å (4 O), Ga at 1.84 Å (4 O), Zn at 2.08 Å (4 O)", "from_the_defect_Å": 2.6, "in_the_perfect_film": "Ga at 1.85 Å (4 O), Ga at 1.85 Å (4 O), Zn at 1.98 Å (4 O)", "moved_from_there_Å": 0.19, "initial-state_shift_in_r²SCAN_eV": -0.28, "of_which_the_change_from_the_perfect_film_eV": -0.47, "shift_with_the_hole_eV": {"r²SCAN": -0.19, "LAK": -0.18, "HSE06": -0.2}}, {"line": "Zn 2p of atom 52", "is": "the nearest metal to an H on metal", "neighbours": "O at 1.97, 2.05, 2.17 and 2.49 Å; H at 1.63 Å; nearest metal Ga at 2.90 Å", "from_the_defect_Å": 1.63, "in_the_perfect_film": "O at 1.99, 1.99, 2.01, 2.12 and 2.47 Å; nearest metal Zn at 2.96 Å", "moved_from_there_Å": 0.44, "initial-state_shift_in_r²SCAN_eV": 0.33, "of_which_the_change_from_the_perfect_film_eV": 0.29, "shift_with_the_hole_eV": {"r²SCAN": -0.16, "LAK": -0.18, "HSE06": -0.22}}, {"line": "Ga 2p of atom 2", "is": "a metal with a share of the trapped electrons", "neighbours": "O at 1.91, 1.92 and 1.99 Å; nearest metal Zn at 2.53 Å", "from_the_defect_Å": 1.58, "in_the_perfect_film": "O at 1.83, 1.84, 1.86 and 1.89 Å; nearest metal Zn at 2.87 Å", "moved_from_there_Å": 0.32, "s_electrons_gained_in_r²SCAN": 0.1, "initial-state_shift_in_r²SCAN_eV": 0.12, "of_which_the_change_from_the_perfect_film_eV": 0.17, "shift_with_the_hole_eV": {"r²SCAN": -0.38, "LAK": -0.36, "HSE06": -0.42}}, {"line": "Zn 2p of atom 47", "is": "a metal with a share of the trapped electrons", "neighbours": "O at 1.94, 2.01 and 2.16 Å; nearest metal Ga at 2.53 Å", "from_the_defect_Å": 1.73, "in_the_perfect_film": "O at 1.91, 1.94, 1.94 and 2.04 Å; nearest metal Ga at 2.84 Å", "moved_from_there_Å": 0.27, "s_electrons_gained_in_r²SCAN": 0.08, "initial-state_shift_in_r²SCAN_eV": 0.6, "of_which_the_change_from_the_perfect_film_eV": 0.57, "shift_with_the_hole_eV": {"r²SCAN": -0.19, "LAK": -0.23, "HSE06": -0.26}}], "other_atoms_within_4_Å": {"columns": "the atom (and its neighbours), its distance from the defect in Å, its initial-state shift in r²SCAN, and the change in that from the perfect film, in eV", "rows": ["Zn 62 (4 O and 1 H, was 4 O) 1.77 0.01 -0.25", "O 150 (Ga2Zn2) 2.57 -0.30 0.08", "O 83 (GaZn3) 2.61 -0.10 -0.44", "O 91 (Ga3) 2.69 -0.38 -0.16", "Ga 33 (4 O) 2.86 0.03 -0.17", "O 146 (GaZn3) 2.86 -0.28 -0.20", "O 104 (GaZn2) 2.89 -0.13 0.01", "O 121 (Ga2Zn) 2.92 0.15 0.04", "O 131 (Ga2Zn) 3.03 -0.07 -0.46", "O 147 (GaZn3) 3.08 -0.38 -0.06", "Ga 29 (4 O) 3.14 -0.18 -0.11", "O 72 (Ga2Zn2) 3.14 -0.14 -0.22", "O 117 (Ga2Zn) 3.16 -0.47 -0.13", "O 133 (Ga2Zn2, was GaZn2) 3.19 -0.22 -0.06", "O 97 (Ga2Zn) 3.21 0.12 -0.02", "Ga 15 (4 O) 3.32 0.01 -0.01", "Ga 31 (5 O) 3.33 -0.13 0.01", "Zn 57 (4 O) 3.34 0.30 -0.11", "O 76 (Ga2Zn2) 3.38 0.39 -0.17", "Zn 46 (4 O) 3.49 0.27 -0.21", "Ga 0 (4 O) 3.52 -0.31 -0.03", "O 78 (Ga2Zn) 3.54 -0.17 -0.07", "O 151 (Ga2Zn2) 3.57 -0.37 -0.20", "O 74 (Ga2Zn) 3.61 -0.09 -0.28", "O 144 (Ga2Zn) 3.74 -0.30 -0.01", "Ga 34 (5 O) 3.75 0.03 -0.13", "Ga 10 (4 O) 3.92 -0.33 -0.12", "Ga 19 (6 O) 3.93 -0.06 -0.10"]}, "initial-state_shifts_in_r²SCAN_of_the_cell's_89_O": {"mean_change_from_the_perfect_film_of_the_18_within_4_Å_eV": -0.16, "greatest_eV": {"here": 0.75, "at_the_same_sites_in_the_perfect_film": 0.78}, "number_over_+0.8_eV": {"here": 0, "at_the_same_sites_in_the_perfect_film": 0}}, "rough_addition_to_the_shifts_beside_the_defect_if_it_were_alone,_with_no_background_or_free_carriers,_as_a_point_charge_in_the_film's_calculated_static_permittivity_eV": -0.24, "mean_seconds_for_one_hole_on_16_vCPUs,_with_the_last_two_starting_from_r²SCAN's_orbitals": {"the start in PBEsol": 232, "r²SCAN": 330, "LAK": 323, "HSE06": 2505}, "run_times": ["r²SCAN ground state, with core levels and field gradients, in VASP, 2 runs (162 atoms): 421 to 645 s each on 16 vCPUs (AMD EPYC, Intel Xeon).", "single points with a core hole in r²SCAN, then LAK, then HSE06, in VASP, 4 runs (162 atoms): 2,645 to 4,673 s each on 16 vCPUs (AMD EPYC, Intel Xeon).", "LAK ground state, with core levels and field gradients, in VASP (162 atoms): 612 s on 16 vCPUs (AMD EPYC).", "HSE06 ground state, with core levels and field gradients, in VASP (162 atoms): 3,301 s on 16 vCPUs (AMD EPYC)."]}